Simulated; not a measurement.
{"title": "Solution and diffusion of H in amorphous Ru₈₀P₂₀", "host": "amorphous Ru₈₀P₂₀", "guest": "H", "method": "Plane-wave PAW DFT in VASP 6.6.1, as means over periodic cells of 100 to 120 atoms that learned potentials quenched. The learned potential PET-MAD-S 1.6 mapped the guest's sites and hops. r²SCAN chose among them, and relaxed the lowest site and the highest saddle. PBEsol and RPBE are single points on those structures, scaled to their own volumes of the host, and may themselves prefer others. The searches, relaxations and vibrations used 400 eV, the k-point (¼, ¼, ¼), Gaussian smearing of 0.15 eV and, for most elements, cheaper PAW files. The final single points used 500 eV, a shifted 2×2×2 mesh and smearing of 0.1 eV, extrapolated to none, with the files H_GW, P_h, Ru_pv. Atoms were moved without spin. r²SCAN's final run was repeated from starting moments for the glass alone, and for another structure if that or a rough test of its own gained over 0.01 eV. The lower counts, and the other methods have no spin. r²SCAN favours moments, so a few μB in a cell needn't mean that the real glass is magnetic. The potential's own forces on the glass alone were subtracted from it, and we added weak springs against the glass's rearrangements, which it puts too low. Sites and tops were ranked by DFT's single points, less the potential's estimate of their further relaxation, and it also chose the steps of DFT's relaxations. The highest saddle was converged on DFT's forces, has a negative curvature along its mode, and was relaxed to both sides. The energies of the other sites and tops are r²SCAN's single points at structures that the potential relaxed, and so are too high, and can lie over the converged saddle. The chain's neighbours and jumps are all the potential's, and its sample of places is spread evenly over the potential's ranking.", "lab_check": "Its check against measurements missed. With zero-point terms, the main method's activation energies for H's hops in Pd–Si, Pd–Cu–Si and Fe–Ni–B were off by +32, +43 and −3%, or 26% on average, for a mark of 25% that was set beforehand. Four of those six measurements are of local hops, and against the two of long-range diffusion ours are about 50 and 80% too high. Near room temperature D was too low in all four glasses, by about 4 times (Fe–Ni–B), 30 (Pd–Si), several hundred or more (Ni–P) and 10⁵ (Ni–Zr, whose samples had less Zr and a few per cent of H). As effective barriers those are 34% too high on average, for the same mark, and their differences between the glasses were worse than a guess of none. In Pd–Si, r²SCAN's solution energy matched one that we derived from an isotherm, which is unsure by about 30%, while PBEsol's was 140% deeper and RPBE's about zero. The measured Fe–Ni glasses mostly had P or Mo too. A sample's H may fill its deepest sites, and against heavily loaded Ni–Zr and Ti–Ni our activation energies are about 70% higher.", "known_errors": "Six cells with H, O or F were repeated in r²SCAN in four ways: on a 3×3×3 mesh, at 600 eV with more exact PAW files, relaxed on the final settings, and in a second program (our DFT code). The activation energy of diffusion moved by at most 0.08 eV or 6%, and the solution energy by at most 0.03 eV or 14% for H, and 0.11 eV or 3% for O and F. The search can err by more. A harder map, from another seed, changed neither energy in three cells with H. In six with O or F it left the solution energy alone, and changed the activation energy by −7 to +3%, or once by −13% through a fall of the glass's own. In three with Cl it moved the solution energy by −0.9 to +0.2 eV (up to 70%), and the activation energy by −8 to +39%. Relaxing four more sites in DFT gave a lower total energy in 2 of 12 cells with O or F, by 8 and 24% of the activation energy, perhaps through falls of the glass's own. No other guest had these tests. They came before a further search, with the guest in each host atom's place, which a cell names if it had it. Between the cells of one glass, the activation energy of diffusion has a standard deviation of about 15%. The solution energy's is 0.06 eV for H in alloys and 0.2 eV in nitrides and carbides (of a typical 0.4 eV), 0.2 to 0.3 eV for N, O and F (about 10%), 0.3 to 0.4 eV for B, C and Cl (35 to 50%), and 0.2, 0.45 and 0.7 eV for He, S and Ar (about 20%). Br's is 0.7 eV, as large as its typical value. A smaller difference between two hosts may be chance.", "the_host": {"cells": "3 periodic cells with no surface, chosen from four or five for a low energy and no strong Bragg peak, though so small a cell can be partly ordered or demixed. Learned potentials quenched them from the melt (NEP89, under 1 GPa, at about 2 and 40 K/ps). The learned PET-MAD-S 1.6 annealed each briefly and kept whichever of 500 or more local disturbances, swaps of unlike atoms among them, lowered it, and r²SCAN relaxed it to about zero stress, in our DFT code, which also gave its density and modulus. Such a glass can still settle further, and a deposited film can be more porous, less pure or crystalline.", "atoms_in_a_cell": {"P": 20, "Ru": 80}, "density_g_cm3": 10.66, "rough_bulk_modulus_GPa": 290.0}, "definitions": "The guest is one added, neutral atom in a cell of fixed size. No atom is taken out, so a slow reaction with the film could end lower. Its solution energy is that of the lowest site found, over the glass and one atom's share of H₂ gas, in the same method. The activation energy of permeation is that of the highest saddle on the lowest chain of hops found that repeats without end, in whichever direction is easiest, from the same zero, and can be negative. That of diffusion is the difference of the two. Both are for a dilute guest that has found the lowest site, with no pores, surfaces or other guests, and none of the three includes vibrations. A chain restores the glass once in each period, so any easier way that leaves it changed, as by trading places with its atoms, is missed. Sites at which the potential shows that the glass has had a fall of its own aren't used. Where DFT still finds that the glass's moves at the site or the saddle lower it without the guest, that energy counts from the lower glass. The guest's own damage can hide such a fall, and none is taken out of the total energies of the chain and the other places. Vibrations are the guest's own, harmonic, with the host held, and at the saddle the two highest count. All three can be real there, since the unstable mode also moves the host. A zero-point term is to be added to its energy. D can be off by several orders of magnitude, and by most when cold. It's the chain's mean squared jump times the quantum harmonic rate from the lowest site over the highest saddle, with no tunnelling, no other sites filled and no other saddles. Its mean over the cells is geometric. A partial volume comes from the rise in pressure and the host's rough bulk modulus, and so does the estimated change at a relaxed volume, which isn't included in any value. Neighbours are at most 15% farther than the nearest atom, or 28% once each distance is divided by the sum of the two covalent radii. atoms_near gives the x, y and z from the guest, in Å, of the atoms within 3.4 Å. Charges are Bader's.", "means_over_the_cells": {"solution_energy_eV": {"r²SCAN": 0.01, "PBEsol": -0.21, "RPBE": 0.14}, "activation_energy_of_permeation_eV": {"r²SCAN": 0.67, "PBEsol": 0.5, "RPBE": 0.74}, "activation_energy_of_diffusion_eV": {"r²SCAN": 0.66, "PBEsol": 0.71, "RPBE": 0.6}, "zero-point_terms_eV": {"r²SCAN": {"solution_energy": 0.03, "activation_energy_of_permeation": 0.05, "activation_energy_of_diffusion": 0.02}}, "log10_of_D_in_m²_per_s": {"25 °C": {"r²SCAN": -18.4, "PBEsol": -19.2, "RPBE": -17.4, "spread": 1.8}, "100 °C": {"r²SCAN": -16.0, "PBEsol": -16.7, "RPBE": -15.2, "spread": 1.5}, "400 °C": {"r²SCAN": -11.8, "PBEsol": -12.2, "RPBE": -11.4, "spread": 0.8}}, "log10_of_the_ideal_gas's_pressure_in_bar_that_half_fills_the_lowest_site": {"25 °C": {"r²SCAN": 6.2, "PBEsol": -0.9, "RPBE": 10.8, "spread": 11.8}, "100 °C": {"r²SCAN": 6.3, "PBEsol": 0.6, "RPBE": 10.0, "spread": 9.4}, "400 °C": {"r²SCAN": 6.4, "PBEsol": 3.3, "RPBE": 8.5, "spread": 5.2}}}, "methods_agree_on_the_sign_of": {"solution_energy": false, "activation_energy_of_permeation": true}, "methods'_spread_as_a_%_of_the_activation_energy_of_diffusion": 17, "by_cell": {"cell 1": {"search": "On the potential, 422 starts, 100 shakes of the lower sites and 313 rough paths gave sites at 132 places over 1 Å apart, and 71 saddles. No saddles were found to join 2 of the paths that were refined, which count by their highest points.", "solution_energy_eV": {"r²SCAN": 0.07, "PBEsol": -0.15, "RPBE": 0.2}, "activation_energy_of_permeation_eV": {"r²SCAN": 0.69, "PBEsol": 0.56, "RPBE": 0.77}, "activation_energy_of_diffusion_eV": {"r²SCAN": 0.63, "PBEsol": 0.71, "RPBE": 0.57}, "r²SCAN": {"lowest_site": {"neighbours_Å": "Ru 1.87, Ru 1.89, Ru 1.97, Ru 2.04, Ru 2.05", "charge_e": -0.19, "cell's_moment_μB": {"with_the_guest": 0.0, "glass_alone": 0.0}, "wavenumbers_per_cm": "423, 851, 900", "partial_volume_Å³": 1.9, "estimated_change_at_a_relaxed_volume_eV": -0.01, "host's_largest_move_Å": "Ru 0.08", "without_the_guest": "the glass relaxes back", "atoms_near": "Ru -1.39 -1.20 -0.39; Ru 1.71 -0.58 -0.56; Ru 0.29 1.74 0.88; Ru 0.41 -0.75 1.85; Ru -0.49 0.76 -1.84; Ru -2.25 0.51 1.23; P -1.47 2.57 -0.35; P 2.05 1.43 -1.71; Ru 0.43 -3.02 -0.06; P 2.85 -0.47 1.39; P -1.21 -2.53 1.64; P -0.30 -1.20 -3.15"}, "highest_saddle": {"neighbours_Å": "Ru 1.69, Ru 1.71, Ru 1.75", "charge_e": -0.21, "cell's_moment_μB": {"with_the_guest": 0.0, "glass_alone": 0.0}, "wavenumbers_per_cm": "661i, 1312, 1862", "partial_volume_Å³": 3.7, "estimated_change_at_a_relaxed_volume_eV": -0.03, "host's_largest_move_Å": "Ru 0.24", "without_the_guest": "the glass relaxes back", "atoms_near": "Ru -0.81 1.43 0.41; Ru 1.06 -1.20 0.60; Ru -0.75 -0.59 -1.47; Ru -1.93 -1.24 0.95; Ru 2.06 1.35 0.60; Ru 1.29 1.26 -1.80; P 0.48 1.40 2.36; P 0.98 -2.31 -1.39; P -0.42 -2.80 1.67; Ru 3.04 -0.70 -1.09"}, "total_energies_over_the_lowest_site's_on_the_searches'_settings_eV": {"an_even_sample_of_the_places": [["3 Ru", 0.17], ["3 Ru", 0.25], ["3 Ru", 0.3], ["5 Ru", 0.38], ["5 Ru", 0.47], ["4 Ru", 0.5], ["4 Ru", 0.56], ["3 Ru", 0.71], ["4 Ru", 0.81], ["1 P, 3 Ru", 1.02]], "one_period_of_the_chain": [{"from": "5 Ru", "site_eV": 0.26, "jump_Å": 2.0, "through": "3 Ru", "converged_saddle_eV": 0.62}, {"from": "4 Ru", "site_eV": 0.35, "jump_Å": 0.6, "through": "4 Ru", "top_eV": 0.36}, {"from": "4 Ru", "site_eV": 0.36, "jump_Å": 0.7, "through": "4 Ru", "top_eV": 0.37}, {"from": "4 Ru", "site_eV": 0.29, "jump_Å": 2.0, "through": "4 Ru", "top_eV": 0.32}, {"from": "5 Ru", "site_eV": 0.01, "jump_Å": 1.8, "through": "3 Ru", "top_eV": 0.62}, {"from": "4 Ru", "site_eV": 0.57, "jump_Å": 1.1, "through": "4 Ru", "top_eV": 0.56}, {"from": "4 Ru", "site_eV": 0.28, "jump_Å": 1.2, "through": "5 Ru", "top_eV": 0.31}, {"from": "4 Ru", "site_eV": 0.07, "jump_Å": 1.4, "through": "3 Ru", "top_eV": 0.45}, {"from": "4 Ru", "site_eV": 0.23, "jump_Å": 1.8, "through": "3 Ru", "top_eV": 0.51}, {"from": "4 Ru", "site_eV": 0.4, "jump_Å": 1.3, "through": "4 Ru", "top_eV": 0.42}, {"from": "6 Ru", "site_eV": 0.18, "jump_Å": 1.8, "through": "4 Ru", "top_eV": 0.5}, {"from": "4 Ru", "site_eV": 0.38, "jump_Å": 1.0, "through": "4 Ru", "top_eV": 0.39}]}}}, "cell 2": {"search": "On the potential, 433 starts, 100 shakes of the lower sites and 300 rough paths gave sites at 133 places over 1 Å apart, and 55 saddles. No saddles were found to join 2 of the paths that were refined, which count by their highest points.", "solution_energy_eV": {"r²SCAN": 0.04, "PBEsol": -0.17, "RPBE": 0.16}, "activation_energy_of_permeation_eV": {"r²SCAN": 0.7, "PBEsol": 0.49, "RPBE": 0.76}, "activation_energy_of_diffusion_eV": {"r²SCAN": 0.66, "PBEsol": 0.66, "RPBE": 0.6}, "r²SCAN": {"lowest_site": {"neighbours_Å": "Ru 1.81, Ru 1.87, Ru 1.90, Ru 2.08", "charge_e": -0.17, "cell's_moment_μB": {"with_the_guest": 0.0, "glass_alone": 0.0}, "wavenumbers_per_cm": "635, 990, 1171", "partial_volume_Å³": 1.9, "estimated_change_at_a_relaxed_volume_eV": -0.01, "host's_largest_move_Å": "Ru 0.07", "without_the_guest": "the glass relaxes back", "atoms_near": "Ru 0.83 0.30 1.58; Ru -0.39 -1.77 0.44; Ru 1.48 -0.60 -1.04; Ru -1.88 0.27 0.85; P 0.36 1.56 -2.33; P 0.66 2.55 1.06; P -0.36 -2.19 -1.88; P 2.88 0.31 0.61; Ru -1.92 1.01 -2.08; Ru 2.00 2.12 -0.74; Ru 2.20 -2.06 1.07; Ru -2.60 -1.54 -1.07; P -2.44 2.23 -0.18; Ru -0.04 -0.52 -3.36"}, "highest_saddle": {"neighbours_Å": "Ru 1.74, Ru 1.76, Ru 1.83, Ru 2.10, Ru 2.21", "charge_e": -0.19, "cell's_moment_μB": {"with_the_guest": 0.0, "glass_alone": 0.0}, "wavenumbers_per_cm": "544i, 1228, 1514", "partial_volume_Å³": 3.0, "estimated_change_at_a_relaxed_volume_eV": -0.02, "host's_largest_move_Å": "Ru 0.12", "without_the_guest": "the glass relaxes back", "atoms_near": "Ru 1.74 -0.02 0.10; Ru -0.64 -0.84 -1.40; Ru -0.58 1.20 1.25; Ru -0.22 -1.60 1.34; Ru 0.25 1.80 -1.27; P -2.22 -0.58 0.46; Ru -2.44 1.29 -0.84; P 0.08 -2.90 -0.62; P 1.06 2.72 0.70; P 2.52 -0.07 2.26"}, "total_energies_over_the_lowest_site's_on_the_searches'_settings_eV": {"an_even_sample_of_the_places": [["5 Ru", 0.15], ["4 Ru", 0.27], ["3 Ru", 0.32], ["4 Ru", 0.43], ["4 Ru", 0.5], ["4 Ru", 0.58], ["3 Ru", 0.68], ["3 Ru", 0.76], ["4 Ru", 0.67], ["3 Ru", 1.0]], "one_period_of_the_chain": [{"from": "4 Ru", "site_eV": 0.66, "jump_Å": 1.0, "through": "4 Ru", "converged_saddle_eV": 0.69}, {"from": "4 Ru", "site_eV": 0.6, "jump_Å": 1.5, "through": "3 Ru", "top_eV": 0.66}, {"from": "4 Ru", "site_eV": 0.3, "jump_Å": 1.6, "through": "4 Ru", "top_eV": 0.57}, {"from": "4 Ru", "site_eV": 0.52, "jump_Å": 1.3, "through": "3 Ru", "top_eV": 0.64}, {"from": "4 Ru", "site_eV": 0.5, "jump_Å": 1.1, "through": "3 Ru", "top_eV": 0.51}, {"from": "4 Ru", "site_eV": 0.43, "jump_Å": 1.5, "through": "3 Ru", "top_eV": 0.58}, {"from": "4 Ru", "site_eV": 0.36, "jump_Å": 1.1, "through": "3 Ru", "top_eV": 0.45}, {"from": "4 Ru", "site_eV": 0.32, "jump_Å": 1.6, "through": "3 Ru", "top_eV": 0.48}, {"from": "4 Ru", "site_eV": 0.21, "jump_Å": 0.5, "through": "3 Ru", "top_eV": 0.26}, {"from": "3 Ru", "site_eV": 0.27, "jump_Å": 2.7, "through": "3 Ru", "rough_path's_top_eV": 0.36}, {"from": "4 Ru", "site_eV": 0.08, "jump_Å": 1.5, "through": "4 Ru", "top_eV": 0.35}, {"from": "4 Ru", "site_eV": 0.33, "jump_Å": 1.1, "through": "3 Ru", "top_eV": 0.36}, {"from": "3 Ru", "site_eV": 0.32, "jump_Å": 1.8, "through": "2 Ru", "top_eV": 0.57}, {"from": "2 Ru", "site_eV": 0.42, "jump_Å": 1.1, "through": "3 Ru", "top_eV": 0.47}, {"from": "2 Ru", "site_eV": 0.37, "jump_Å": 0.8, "saddle": "none on the potential"}, {"from": "3 Ru", "site_eV": 0.35, "jump_Å": 1.8, "through": "2 Ru", "top_eV": 0.4}, {"from": "4 Ru", "site_eV": 0.27, "jump_Å": 2.0, "through": "3 Ru", "top_eV": 0.66}, {"from": "4 Ru", "site_eV": 0.44, "jump_Å": 1.3, "through": "3 Ru", "top_eV": 0.69}]}}}, "cell 3": {"search": "On the potential, 434 starts, 100 shakes of the lower sites and 261 rough paths gave sites at 123 places over 1 Å apart, and 46 saddles. No saddles were found to join 6 of the paths that were refined, which count by their highest points.", "solution_energy_eV": {"r²SCAN": -0.09, "PBEsol": -0.3, "RPBE": 0.06}, "activation_energy_of_permeation_eV": {"r²SCAN": 0.61, "PBEsol": 0.46, "RPBE": 0.69}, "activation_energy_of_diffusion_eV": {"r²SCAN": 0.69, "PBEsol": 0.75, "RPBE": 0.63}, "r²SCAN": {"lowest_site": {"neighbours_Å": "Ru 1.74, Ru 1.83, Ru 2.11", "charge_e": -0.15, "cell's_moment_μB": {"with_the_guest": 0.0, "glass_alone": 0.0}, "wavenumbers_per_cm": "576, 999, 1244", "partial_volume_Å³": 1.7, "estimated_change_at_a_relaxed_volume_eV": -0.01, "host's_largest_move_Å": "P 0.16", "without_the_guest": "the glass relaxes back", "atoms_near": "Ru -1.60 -0.67 -0.12; Ru 0.46 0.81 1.58; Ru 0.73 -1.76 -0.92; Ru -0.64 -0.26 -2.53; P 0.17 2.62 0.13; Ru 2.70 0.16 -0.31; P 1.54 0.46 -2.22; P -2.16 0.57 1.68; P -0.06 -2.61 1.10; Ru 1.98 -1.57 1.49; Ru -2.16 1.65 -1.21; Ru -1.15 -1.34 2.56; Ru 0.33 2.41 -2.11"}, "highest_saddle": {"neighbours_Å": "Ru 1.70, Ru 1.72, Ru 1.82", "charge_e": -0.18, "cell's_moment_μB": {"with_the_guest": 0.0, "glass_alone": 0.0}, "wavenumbers_per_cm": "541, 1281, 1659", "partial_volume_Å³": 3.3, "estimated_change_at_a_relaxed_volume_eV": -0.02, "host's_largest_move_Å": "Ru 0.37", "without_the_guest": "the glass relaxes back", "atoms_near": "Ru 0.43 0.35 -1.60; Ru 1.28 -0.16 1.15; Ru -1.32 -1.26 -0.04; P -0.93 -0.38 2.07; P -1.36 1.74 -0.97; Ru -2.31 1.34 1.09; Ru 0.03 1.88 2.26; Ru 1.76 2.38 0.20; Ru 1.56 -2.53 -0.20; Ru 2.96 -0.18 -0.75; Ru -0.17 -3.04 1.49"}, "total_energies_over_the_lowest_site's_on_the_searches'_settings_eV": {"an_even_sample_of_the_places": [["4 Ru", 0.24], ["4 Ru", 0.24], ["5 Ru", 0.34], ["4 Ru", 0.53], ["4 Ru", 0.49], ["4 Ru", 0.63], ["4 Ru", 0.6], ["4 Ru", 0.72], ["4 Ru", 0.78], ["4 Ru", 0.92]], "one_period_of_the_chain": [{"from": "3 Ru", "site_eV": 0.38, "jump_Å": 2.1, "through": "3 Ru", "converged_saddle_eV": 0.66}, {"from": "4 Ru", "site_eV": 0.46, "jump_Å": 1.1, "through": "4 Ru", "top_eV": 0.48}, {"from": "4 Ru", "site_eV": 0.44, "jump_Å": 2.0, "through": "3 Ru", "top_eV": 0.5}, {"from": "5 Ru", "site_eV": 0.23, "jump_Å": 1.3, "through": "4 Ru", "top_eV": 0.28}, {"from": "4 Ru", "site_eV": 0.13, "jump_Å": 0.9, "through": "4 Ru", "top_eV": 0.22}, {"from": "3 Ru", "site_eV": 0.21, "jump_Å": 2.1, "through": "3 Ru", "top_eV": 0.41}, {"from": "6 Ru", "site_eV": 0.09, "jump_Å": 1.5, "through": "3 Ru", "top_eV": 0.32}, {"from": "4 Ru", "site_eV": 0.24, "jump_Å": 2.2, "through": "3 Ru", "top_eV": 0.39}, {"from": "6 Ru", "site_eV": 0.08, "jump_Å": 1.6, "saddle": "none on the potential"}, {"from": "4 Ru", "site_eV": 0.55, "jump_Å": 2.0, "through": "3 Ru", "converged_saddle_eV": 0.65}, {"from": "3 Ru", "site_eV": 0.31, "jump_Å": 0.7, "through": "3 Ru", "top_eV": 0.37}]}}}}, "run_times": ["r²SCAN relaxation of the glass alone, in VASP, 3 runs (100 atoms): 416 to 530 s each on 16 vCPUs (Intel Xeon).", "a map of the guest's sites and hops on the learned potential PET-MAD-S 1.6, 3 runs (101 atoms): 2,403 to 3,345 s each on 32 vCPUs (AMD EPYC, Intel Xeon).", "r²SCAN single points, relaxations and vibrations at the guest's sites, in VASP, 3 runs (101 atoms): 1,674 to 1,759 s each on 32 vCPUs (AMD EPYC, Intel Xeon).", "final r²SCAN single point without spin, in VASP, 9 runs (100 to 101 atoms): 1,121 to 2,226 s each on 32 vCPUs (AMD EPYC, Intel Xeon).", "final r²SCAN single point with spin, in VASP, 3 runs (100 atoms): 2,387 to 4,649 s each on 32 vCPUs (AMD EPYC).", "r²SCAN single points with and without spin, in VASP, 6 runs (101 atoms): 488 to 1,570 s each on 16 vCPUs (AMD EPYC, Intel Xeon).", "final PBEsol single point without spin, in VASP, 9 runs (100 to 101 atoms): 371 to 702 s each on 32 vCPUs (AMD EPYC, Intel Xeon).", "final RPBE single point without spin, in VASP, 9 runs (100 to 101 atoms): 385 to 749 s each on 32 vCPUs (AMD EPYC, Intel Xeon).", "r²SCAN relaxation of the glass with its guest taken out, in VASP, 6 runs (100 atoms): 253 to 914 s each on 16 vCPUs (AMD EPYC, Intel Xeon).", "r²SCAN single points, saddles and vibrations along the guest's chains of hops, in VASP, 3 runs (101 atoms): 3,681 to 8,216 s each on 32 vCPUs (AMD EPYC).", "r²SCAN single points of the guest's gas or crystal, in VASP (2 atoms): 302 s on 16 vCPUs (AMD EPYC).", "PBEsol single points of the guest's gas or crystal, in VASP (2 atoms): 202 s on 16 vCPUs (AMD EPYC).", "RPBE single points of the guest's gas or crystal, in VASP (2 atoms): 217 s on 16 vCPUs (AMD EPYC)."]}